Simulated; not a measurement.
{"formula": "Al2TiO5", "space_group": "Cmcm", "property": "dielectric response", "method": {"name": "r²SCAN perturbation theory, at 0 K", "program": "dft", "known_error": "In our tests against measurements, in r²SCAN, electronic permittivities under 5, in transition metals' compounds, were typically 10% off (4 crystals), and static ones under 20 were 4% off (85, mostly measured at room temperature)."}, "notes": ["The indices and the reflectance, at normal incidence, hold well below the gap and above the vibrations, and the polarisability is by Clausius and Mossotti's relation. A single permittivity is a mean over directions, and the single index and the reflectance follow from the mean electronic permittivity. The principal indices are listed lowest first, and the birefringence is their spread.", "Tensors have x along a and y in the plane of a and b, and a Born tensor is that of the atom at its site's listed position, with a row for each direction of the field. An element's sites are numbered in the structure's order.", "The listed frequencies are harmonic, at Γ and transverse, with each degenerate set given once. Stability away from Γ wasn't calculated.", "The remaining notes are on the crystal's structure and ground state.", "In a wide-gap oxide of Ti, V, Nb, Ta, Mo or W, the gap in r²SCAN is typically 0 to 15% below the measured edge of absorption, by our tests."], "values": {"static_permittivity": 14.3, "electronic_permittivity": 3.85, "ionic_permittivity": 10.5, "refractive_index": 1.96, "principal_refractive_indices": [1.925, 1.937, 2.023], "birefringence": 0.099, "reflectance_below_the_gap": 0.105, "electronic_polarisability_Å3_per_formula_unit": 9.44, "static_permittivity_tensor": [[9.96, 0, 0], [0, 9.05, 0], [0, 0, 24.0]], "electronic_permittivity_tensor": [[3.75, 0, 0], [0, 3.7, 0], [0, 0, 4.09]], "born_charges_e": [{"site": "Al", "mean": 3.13, "tensor": [[2.83, 0, 0], [0, 3.12, 0.01], [0, -0.21, 3.45]]}, {"site": "Ti", "mean": 4.7, "tensor": [[4.83, 0, 0], [0, 4.17, 0], [0, 0, 5.11]]}, {"site": "O1", "mean": -2.33, "tensor": [[-3.84, 0, 0], [0, -1.4, 0], [0, 0, -1.75]]}, {"site": "O2", "mean": -2.2, "tensor": [[-1.05, 0, 0], [0, -2.7, -0.95], [0, -1.06, -2.85]]}, {"site": "O3", "mean": -2.12, "tensor": [[-2.27, 0, 0], [0, -1.8, 0.47], [0, 0.12, -2.29]]}], "infrared_active_frequencies_cm-1": [167, 254, 265, 265, 321, 352, 374, 429, 449, 475, 491, 523, 561, 578, 685, 710, 720, 833], "permittivity_that_each_adds": [0.52, 0.02, 0.42, 4.46, 0.01, 0.15, 0.09, 1.21, 0.32, 0.43, 0.14, 0.71, 0.04, 1.43, 0.11, 0.07, 0.16, 0.19], "other_optical_frequencies_cm-1": [182, 185, 187, 229, 236, 273, 290, 317, 343, 360, 364, 397, 412, 417, 455, 474, 515, 525, 556, 586, 589, 618, 684, 778, 789, 884, 896], "highest_polar_longitudinal_frequency_cm-1": 957}, "measured": ["Measured: refractive index 2.06 (at 589 nm, greatest principal value).", "Measured: refractive index 2.025 (at 589 nm, least principal value)."], "structure": {"cell": {"a": 3.592, "b": 9.346, "c": 9.67}, "sites": [["Al", "8f", 0, 0.1405, 0.0557], ["Ti", "4c", 0, 0.8159, 0.25], ["O", "4c", 0, 0.2359, 0.25], ["O", "8f", 0, 0.0445, 0.617], ["O", "8f", 0, 0.3125, 0.5665]], "relaxed_in": "r²SCAN", "starting_structure": "a calculated one from the Materials Project"}, "ground_state": {"method": "r²SCAN", "program": "dft", "energy_above_hull_meV_per_atom": 22, "magnetic_order": "none"}, "notes_on_the_results": {"notes": ["Of the 10.5 that the ions add to the mean permittivity, 4.46 comes from the vibration at 265 cm⁻¹ (kinetic energy 64% O, 21% Al and 15% Ti), 1.43 from that at 578 cm⁻¹ (75% O and 18% Al) and 1.21 from that at 429 cm⁻¹ (68% O, 16% Al and 16% Ti). The lowest vibration that adds 0.1 or more is at 167 cm⁻¹ (58% O and 42% Al), and adds 0.52. The polar vibrations' mean frequency, weighted by what each adds and taken over inverse squares, is 310 cm⁻¹.", "The lowest optical vibration's kinetic energy is 58% O and 42% Al, and the highest one's 85% O and 13% Ti.", "The structure's symmetry forbids piezoelectricity."]}, "run_times": {"this_property": ["r²SCAN DFPT Γ-point phonons, permittivity and Born charges with their ground state (16 atoms, 80 k-points): 1.9 min on 16 vCPUs (AMD EPYC)."]}}